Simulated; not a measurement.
{"formula": "Y3Mg4Ni4", "space_group": "Immm", "property": "plasma frequency and Fermi velocity", "method": {"name": "r²SCAN", "program": "The DFT code and BoltzTraP2 26.3.1", "known_error": "In our tests on 28 metals, its plasma frequencies missed the measured ones by 13% in the median and were mostly too high, most of all in the magnets Fe and FeSn, at 1.7 and 2.6 times the measured."}, "notes": ["BoltzTraP2 interpolated the bands from 1151 irreducible k-points. The sums over the Fermi surface are at 300 K, without spin–orbit coupling. The plasma frequency is Drude's, unscreened. All electrons are taken to have one mean free path λ, which isn't calculated. Correlations that make electrons heavier are left out."], "values": {"plasma_frequency_eV": 3.39, "rms_fermi_velocity_1e5_m_per_s": 3.63, "resistivity_times_mean_free_path_1e-16_ohm_m2": 16.5, "lowest_plasma_frequency_eV": 2.68, "highest_plasma_frequency_eV": 3.98, "resistivity_times_mean_free_path_along_best_axis_1e-16_ohm_m2": 12.4, "resistivity_times_mean_free_path_along_worst_axis_1e-16_ohm_m2": 26.0}, "structure": {"cell": {"a": 3.891, "b": 7.836, "c": 13.972}, "sites": [["Y", "2a", 0, 0, 0], ["Y", "4j", 0.5, 0, 0.3821], ["Mg", "8l", 0, 0.3095, 0.3291], ["Ni", "4h", 0, 0.1662, 0.5], ["Ni", "4i", 0, 0, 0.2325]], "relaxed_in": "r²SCAN", "starting_structure": "a calculated one from the Alexandria database"}, "ground_state": {"method": "r²SCAN", "program": "dft", "energy_above_hull_meV_per_atom": 85, "magnetic_order": "none"}, "notes_on_the_results": {"notes": ["The plasma frequency is 3.98 eV along a, 3.38 along b and 2.68 along c, with a root mean square of 3.39. On their own k-mesh, these sums have 0.65 states per eV and atom at the Fermi level.", "The resistivity times λ is 12.4 × 10⁻¹⁶ Ω m² along a, 16.0 along b and 26.0 along c, with a harmonic mean of 16.5."]}, "run_times": {"this_property": ["r²SCAN single point with band energies, 7 runs (11 atoms, 225 k-points): from 13 s (bands at 77 k-points) to 23 s (bands at 320 k-points) on 16 vCPUs (AMD EPYC), summing to 2.2 min.", "BoltzTraP2, band interpolation and Boltzmann transport, 4 runs (11 atoms, 8 bands): from 4 s (77 irreducible k-points) to 14 s (1,151 irreducible k-points) on 4 vCPUs (AMD EPYC), summing to 27 s.", "Together these used 37 vCPU-minutes."]}}